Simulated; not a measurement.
{"formula": "CaCo2Si2", "space_group": "I4/mmm", "property": "surface energy and work function", "of": {"face": "(1 0 1)", "termination": "Si, with Co at 0.42 Å beneath it as cut"}, "method": {"name": "r²SCAN on a slab", "program": "dft", "known_error": "In our r²SCAN tests, work functions were 0.2 eV too low on average and up to 0.7 (37 faces of 16 crystals), and five elements' mean surface energies within 21% of measurement; compounds' are untested."}, "notes": ["The slab has no spin, so any moment that Co would take up at the face is left out.", "The surface stress is rough: in our test on one face of a metal, it went from 0.8 to 1.9 N/m with the mesh and the thickness.", "The slab is bare and stoichiometric. A learned potential (PET-OMat) chose its cut and starting positions, from which r²SCAN relaxed it. A reconstruction may have been missed, and no other thickness was tried."], "values": {"surface_energy_J_per_m2": 1.99, "work_function_eV": 4.67, "tensile_surface_stress_averaged_over_directions_N_per_m": -0.6, "outer_atoms_move_out_from_slab_middle_A": {"Si": 0.07}}, "structure": {"cell": {"a": 3.865, "c": 9.891}, "sites": [["Ca", "2a", 0, 0, 0], ["Co", "4d", 0, 0.5, 0.25], ["Si", "4e", 0, 0, 0.3663]], "relaxed_in": "r²SCAN", "starting_structure": "a calculated one from the Materials Project", "slab": {"atoms": 20, "thickness_A": 14.4, "surface_cell": {"a": 3.86, "b": 5.65, "gamma": 110.0}}}, "ground_state": {"method": "r²SCAN", "program": "dft", "energy_above_hull_meV_per_atom": 0, "magnetic_order": "none"}, "notes_on_the_results": {"notes": ["The cut breaks 19.5 Ca–Si (3.04 Å), 9.7 Ca–Co (3.14 Å), 9.7 Co–Co (2.73 Å), 9.7 Co–Si (2.25 Å) and 4.9 Si–Si (2.65 Å) bonds per nm², for the two new faces together.", "Another cut of this face gives 1.98 J/m²."]}, "run_times": {"this_property": ["The learned potential PET-OMat, first guess at the structure, which DFT may not use (5 atoms): 8 s on 4 vCPUs (AMD EPYC).", "The learned potential PET-OMat, screening and relaxations of candidate slabs, 3 runs (at most 112 atoms): from 32 s (1 face) to 97 s (12 faces) on 16 vCPUs, summing to 2.8 min.", "r²SCAN relaxation in a fixed cell (15 atoms, 100 k-points, cell with vacuum, 4 steps): 44 s on 4 vCPUs (Intel Xeon 6975P-C).", "r²SCAN relaxation in a fixed cell, 4 runs (cell with vacuum): from 21 s (20 atoms, 100 k-points, 5 steps) to 64 s (40 atoms, 35 k-points, 5 steps) on 16 vCPUs, summing to 2.5 min.", "r²SCAN single point, 5 runs: from 10 s (5 atoms, 14×14×14 k-mesh) to 1.8 min (10 atoms, 1,400 k-points) on 4 vCPUs, summing to 4.0 min.", "r²SCAN single point, 5 runs: from 28 s (20 atoms, 196 k-points, cell with vacuum) to 73 s (40 atoms, 70 k-points, cell with vacuum) on 16 vCPUs (AMD EPYC), summing to 3.4 min.", "Together these used 2.7 vCPU-hours.", "These runs were for 5 cuts of its faces together."]}}